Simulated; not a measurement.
{"formula": "Li2Ta4O11", "space_group": "R-3c", "property": "Seebeck coefficient against doping and temperature", "of": {"carriers": "holes"}, "method": {"name": "Boltzmann equation at a constant relaxation time, on r²SCAN's bands with spin–orbit coupling", "program": "The DFT code and BoltzTraP2 26.3.1", "known_error": "In our only tests with gaps over 1 eV in r²SCAN, on three oxides and TiCoSb, whose gaps reach 2.2 eV, it fell short of all 14 measured coefficients, typically by a third. Our checks add no k-points between the lines that a note describes, so a value can occasionally be off by several times what they show, above all where many bands cross near an edge, as in a supercell."}, "notes": ["Each mass is that of one parabolic band with as many holes and the same conductivity or Seebeck coefficient.", "The values without an axis are for grains of all orientations side by side.", "While one sign of carrier conducts, the coefficient depends on how the relaxation time changes with energy, and not on its length. The second set of values has scattering in proportion to the density of states, which in doped crystals missed measurements by more, nearly always falling short, and sometimes had the wrong sign.", "Doping only moves the Fermi level in the static crystal's bands, which is crude at 10²¹ per cm³. Phonon drag and polarons are left out, and whether the crystal can be so doped or so heated isn't calculated.", "The remaining notes are on the crystal's structure and ground state.", "In a wide-gap oxide of Ti, V, Nb, Ta, Mo or W, the gap in r²SCAN is typically 0 to 15% below the measured edge of absorption, by our tests.", "With spin–orbit coupling a gap in r²SCAN is usually too narrow, so it needn't be nearer the real one than the gap without."], "caution": "Some of these results are doubtful; see the notes after them.", "structure": {"cell": {"a": 6.219, "c": 36.579}, "sites": [["Li", "12c", 0, 0, 0.1476], ["Ta", "6b", 0, 0, 0], ["Ta", "18e", 0.3586, 0, 0.25], ["O", "12c", 0, 0, 0.0933], ["O", "18e", 0.756, 0, 0.25], ["O", "36f", 0.0575, 0.2872, 0.531]], "relaxed_in": "r²SCAN", "starting_structure": "a calculated one from the Materials Project"}, "values": {"net_doping_per_cm3": [1e+18, 1e+19, 1e+20, 1e+21], "seebeck_coefficient_microvolt_per_K": {"300 K": [594, 399, 221, 103], "600 K": [749, 551, 357, 187], "900 K": [822, 624, 427, 239]}, "seebeck_coefficient_with_scattering_by_density_of_states_microvolt_per_K": {"300 K": [492, 295, 116, 12], "600 K": [628, 430, 237, 74], "900 K": [713, 515, 318, 138]}, "seebeck_coefficient_by_axis_microvolt_per_K": {"a": {"300 K": [599, 404, 227, 104], "600 K": [749, 551, 357, 184], "900 K": [816, 618, 421, 232]}, "c": {"300 K": [568, 371, 189, 91], "600 K": [749, 551, 360, 211], "900 K": [858, 660, 464, 283]}}, "conductivity_over_relaxation_time_1e18_per_ohm_m_s": {"300 K": [0.012, 0.12, 1.0, 7.0], "600 K": [0.0065, 0.065, 0.63, 5.2], "900 K": [0.0045, 0.045, 0.44, 4.0]}, "conductivity_over_relaxation_time_by_axis_1e18_per_ohm_m_s": {"a": {"300 K": [0.015, 0.15, 1.3, 9.4], "600 K": [0.0085, 0.085, 0.83, 6.8], "900 K": [0.0058, 0.058, 0.57, 5.2]}, "c": {"300 K": [0.0054, 0.053, 0.45, 2.1], "600 K": [0.0026, 0.025, 0.24, 1.9], "900 K": [0.0019, 0.019, 0.19, 1.8]}}, "fermi_level_below_the_valence_band_top_eV": {"300 K": [-0.11, -0.05, 0.02, 0.11], "600 K": [-0.31, -0.19, -0.07, 0.06], "900 K": [-0.55, -0.37, -0.19, 0.0]}, "conductivity_mass_in_electron_masses": {"300 K": [2.4, 2.4, 2.7, 4.0], "600 K": [4.3, 4.3, 4.5, 5.4], "900 K": [6.3, 6.3, 6.3, 7.0]}, "seebeck_mass_in_electron_masses": {"300 K": [2.2, 2.2, 2.5, 3.7], "600 K": [3.6, 3.6, 3.7, 4.3], "900 K": [4.3, 4.3, 4.3, 4.5]}, "highest_power_factor_over_relaxation_time_1e10_W_per_m_K2_s": {"300 K": 7.4, "600 K": 18, "900 K": 23}, "doping_at_that_power_factor_per_cm3": {"300 K": 9e+20, "600 K": 1e+21, "900 K": 1e+21}, "seebeck_coefficient_at_that_power_factor_microvolt_per_K": {"300 K": 109, "600 K": 187, "900 K": 239}, "gap_of_these_bands_eV": 3.85}, "ground_state": {"method": "r²SCAN", "program": "dft", "energy_above_hull_meV_per_atom": 31, "magnetic_order": "none"}, "notes_on_the_results": {"notes": ["The bands have a gap of 3.85 eV, against a gap of 3.97 eV without spin–orbit coupling.", "The sums count the calculated bands' states within 1.2 eV of the band edges, with BoltzTraP2's limit on the Fermi function's argument (fd._FD_XMAX) set to 60. For the second set, our script finds the mean squared velocity at each energy in bins of 0.005 meV, on up to eight randomly shifted k-meshes.", "BoltzTraP2 interpolated the bands from 869 k-points that symmetry leaves distinct, and misses further points near the edges by about 1 meV. The crystal's lattice planes lie up to 12.2 Å apart, so each k-point near a band edge was put on a line of 16 across the zone, at right angles to those planes. As a check, the sums were repeated with lines of half as many, and with a Fourier series that is smoother from one line to the next, each time with other random shifts. That changes the given tables of Seebeck coefficients and conductivities by 3% or less, with a coefficient's size taken as at least 86 μV/K and at most 500.", "The highest power factor is sought among the dopings of 10¹⁷ to 10²¹ per cm³ that give the coefficient the carriers' own sign, and leave the Fermi level within 0.5 eV of the gap. At 600 and 900 K it is still rising at one of those limits."]}, "run_times": {"this_property": ["r²SCAN+SOC single point with band energies, 3 runs (34 atoms, 32 k-points): from 25 s (bands at 14 k-points) to 89 s (bands at 88 k-points) on 16 vCPUs (AMD EPYC), summing to 2.4 min.", "r²SCAN+SOC single point with band energies, 5 runs (34 atoms, 32 k-points): from 2.0 min (bands at 157 k-points) to 5.3 min (bands at 158 k-points) on 16 vCPUs (Intel Xeon), summing to 19 min.", "BoltzTraP2, band interpolation and Boltzmann transport, 3 runs (34 atoms, 30 bands): from 39 s (441 irreducible k-points) to 50 s (869 irreducible k-points) on 4 vCPUs (AMD EPYC), summing to 2.2 min.", "Together these used 5.9 vCPU-hours."]}}